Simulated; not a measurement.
{"formula": "ZnGa2Te3Se", "space_group": "P1", "property": "large polarons", "method": {"name": "r²SCAN+rVV10, by Fröhlich's model and Feynman's solution of it, from the band masses, the Born charges and the vibrations at Γ, with the response to a field in r²SCAN", "program": "dft", "known_error": "In our tests on six simple semiconductors and halides, the electrons' coupling lay within 20% of the value that follows from measurements in five (listed by Devreese, arXiv:cond-mat/0004497) and was half of it in CuCl (whose measured phonon we took from memory), and holes, edges of d or f bands and compounds of Pb, Bi or Po weren't tested."}, "notes": ["Spin–orbit coupling is left out. Where an edge is made of the levels of Te or Se, other than s levels, it can change that carrier's mass severalfold, and the other values change with the mass.", "Masses are in electron masses, at the polar phonons' energy from each band edge, and α is the Fröhlich coupling. The model leaves out short-range forces, which can trap a carrier whatever its α.", "Here k is in the reciprocal vectors of the cell that is given.", "The remaining notes are on the crystal's structure and ground state.", "The gap in r²SCAN+rVV10 is typically 20 to 30% too narrow, by our tests.", "With spin–orbit coupling a gap in r²SCAN+rVV10 is usually too narrow, so it needn't be nearer the real one than the gap without."], "caution": "Some of these results are doubtful; see the notes after them.", "values": {"electron_frohlich_coupling": 0.306, "electron_polaron_binding_meV": 7.8, "electron_polaron_mass_m_e": 0.22, "hole_frohlich_coupling": 0.464, "hole_polaron_binding_meV": 12, "hole_polaron_mass_m_e": 0.41, "mean_longitudinal_polar_phonon_meV": 25}, "structure": {"cell": {"a": 5.868, "b": 5.879, "c": 7.085, "alpha": 114.37, "beta": 113.48, "gamma": 90.86}, "sites": [["Zn", "1a", 0, 0, 0], ["Ga", "1a", 0.5206, 0.5226, 0.0012], ["Ga", "1a", 0.7549, 0.2819, 0.5158], ["Te", "1a", 0.1411, 0.121, 0.735], ["Te", "1a", 0.3788, 0.88, 0.2753], ["Te", "1a", 0.9136, 0.4189, 0.2733], ["Se", "1a", 0.6231, 0.6417, 0.7478]], "relaxed_in": "r²SCAN+rVV10", "starting_structure": "a calculated one from the Open Quantum Materials Database"}, "ground_state": {"method": "r²SCAN+rVV10", "program": "dft", "energy_above_hull_meV_per_atom": 12, "magnetic_order": "none"}, "notes_on_the_results": {"notes": ["ε∞ is 8.59 and ε₀ is 11.3, and 1/ε∞ − 1/ε₀, as a mean over directions, is 0.0281. The longitudinal polar modes that screen most lie between 21 and 30 meV.", "Electrons, at the zone-boundary point k = (0.5, 0.5, −0.5): the conductivity mass is 0.21, and α uses ⟨√m⟩² = 0.21. Summed over the polar modes, α is 0.31, and with a mean phonon of 25 meV the length √(ħ/2mω) is 26.5 Å. The polaron is bound by 7.8 meV, and its mass is 0.22.", "Holes, at Γ: the conductivity mass is 0.37, and α uses ⟨√m⟩² = 0.48. Summed over the polar modes, α is 0.46, and with a mean phonon of 25 meV the length √(ħ/2mω) is 17.6 Å. The polaron is bound by 11.8 meV, and its mass is 0.41. With the band's anisotropy, the coupling adds to the polaron's mass, to first order, as α = 0.69 would in a round band. By direction and band, the masses run from about 0.092 to 5.6 or more, so one mass stands for them only roughly.", "Each band within 0.12 eV of an edge is calculated out to 0.4 Å⁻¹ from it, and interpolated smoothly between the calculated directions. The conductivity mass is from the carriers' mean squared speed in those bands, by Boltzmann's weights. Their kT is set to two fifths of the phonons' energy, so that a parabolic band's current would be carried at that energy.", "For the coupling and the range of masses, a band is taken as a parabola in each direction, which understates α and the polaron's mass where it flattens further out. Where it doesn't reach the phonons' energy, the parabola is fitted where it comes nearest to that, and is rough. In the coupling, a split-off band counts by its Boltzmann factor at 300 K, or is left out if it's over 0.04 eV away and flat in some direction. A polaron's mass is the conductivity mass times the factor that Feynman's whole solution gives for the ellipsoid that best fits its band.", "With so narrow a calculated gap, ε∞ and a light band's mass can be far off, and the polarons' values with them."]}, "run_times": {"this_property": ["r²SCAN+rVV10 finite-difference Γ-point phonons with their ground state (7 atoms, 96 k-points): 2.2 min on 16 vCPUs (AMD EPYC).", "r²SCAN DFPT permittivity and Born charges with their ground state (7 atoms, 96 k-points, 294-point k-mesh for the density and further k-points of its own for the field's response): 98 s on 16 vCPUs (AMD EPYC).", "r²SCAN+rVV10 single point with band energies, 2 runs (7 atoms, 4×4×4 k-mesh, bands at 189 k-points): 11 to 17 s each on 16 vCPUs (AMD EPYC).", "r²SCAN+rVV10 single point with band energies (7 atoms, 4×4×4 k-mesh, bands at 190 k-points): 36 s on 4 vCPUs (Intel Xeon).", "Together these used 71 vCPU-minutes."]}}